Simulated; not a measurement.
{"formula": "Ca2MgPt4Sb3", "space_group": "P-4m2", "property": "optical response and colour of a metal", "method": {"name": "r²SCAN", "program": "dft", "known_error": "In our tests on 21 metals, its reflectance near 633 nm missed the measured one by 4 percentage points in the median, but by 19 to 28 in copper, TiN and AuAl₂, and in an earlier test by 38 in VN."}, "notes": ["The spectrum is that of independent particles, without local fields or spin–orbit coupling. The free electrons' damping isn't calculated, but taken as 0.1 eV. The transitions between bands are smeared by 0.1 eV, and their lifetimes, which would smooth peaks and dips, are left out.", "A reflectance is a flat surface's at normal incidence, and the colour is that of its mirror reflection in daylight. They and ε are means over polarisations. The film is free-standing and has that mean ε, and the sunlight is AM1.5G. The sphere is far smaller than the wavelength, and a value for a range is a mean over photon energy. The dip is the lowest clear local minimum from 390 to 750 nm, and its place is only rough.", "The lowest plasmon is taken as the first energy at which ε₁ rises through zero with an ε₂ under 2, or under 5 if that zero is sharp. The strongest peak of energy loss can lie far higher. Over 8 eV ε₁ often grazes zero, so the plasmon can be many eV wide, and another zero could have counted. Its energy hasn't been tested against measurement."], "values": {"unscreened_plasma_energy_of_free_electrons_eV": 4.45, "least_unscreened_plasma_energy_over_polarisations_eV": 4.37, "polarisation_of_plasmon_and_onset": "none, as they are those of the mean ε", "lowest_plasmon_eV": 13.74, "interband_onset_eV": null, "reflectance_percent": {"450 nm": 37, "550 nm": 49, "633 nm": 48, "650 nm": 49}, "permittivity_at_633_nm": {"ε1": -3.2, "ε2": 9.9}, "dip_in_reflectance": {"wavelength_nm": 440, "reflectance_percent": 36}, "interband_ε2": {"0.5 eV": 52, "0.75 eV": 34, "1 eV": 16, "1.25 eV": 15, "1.5 eV": 16, "2 eV": 9.3, "3 eV": 10, "5 eV": 6.3}, "plasmonic_quality_−ε1/ε2_at_633_nm": 0.32, "colour_CIELAB": {"L*": 74, "a*": -3, "b*": 10, "C*": 11}, "sunlight_absorbed_by_an_opaque_piece_percent": 44, "daylight_through_a_10_nm_film_percent": 43, "width_of_hyperbolic_range_eV": 0.0, "absorption_of_a_small_sphere_in_water_um2_per_um3": {"400 to 700 nm": 22, "700 to 1350 nm": 8.5}, "mean_interband_ε2_from_800_to_2500_nm": 24}, "structure": {"cell": {"a": 4.481, "c": 10.878}, "sites": [["Ca", "2g", 0, 0.5, 0.2615], ["Mg", "1a", 0, 0, 0], ["Pt", "1c", 0.5, 0.5, 0.5], ["Pt", "1d", 0, 0, 0.5], ["Pt", "2g", 0, 0.5, 0.8679], ["Sb", "1b", 0.5, 0.5, 0], ["Sb", "2g", 0, 0.5, 0.632]], "relaxed_in": "r²SCAN", "starting_structure": "a calculated one from the Alexandria database"}, "ground_state": {"method": "r²SCAN", "program": "dft", "energy_above_hull_meV_per_atom": 76, "magnetic_order": "none"}, "notes_on_the_results": {"notes": ["The free electrons' plasma energy is 4.45 eV (4.4 across c and 4.6 along c). The mean ε₁ first rises through zero at 2.34 eV, but with an ε₂ of 8.6 that is too damped to count as a plasmon. The lowest zero that is sharp, or has little loss, is the plasmon at 13.74 eV.", "The mean ε₂ of the transitions between bands is already over 1 at 0.3 eV, the lowest energy that is looked at, so no onset is given. A clear window, in which it stays under 1 just above the plasmon, is looked for only where the plasmon lies under 5 eV.", "At 633 nm, by axis, ε is 1.6 + 8.6i across c and −13 + 13i along c. Depending on the polarisation, it reflects 37% across c and 71% along c, a contrast of 34 points.", "Between 0.5 and 5 eV, a small sphere of it in water absorbs with its most prominent peak at 2.58 eV, where its cross-section for each volume is 32 μm² per μm³ and ε is −2.6 + 4.3i for the polarisation that absorbs most. By 5 eV that cross-section has risen further, to 60. The sphere's plasmon needs ε₁ near −3.5 and a small ε₂.", "From 1.87 eV to 2.76 eV, ε₁ is negative for one polarisation and positive for another, and that is the widest of several such stretches. But to count as hyperbolic it has to be larger in size than ε₂ in both, and no such range is 0.05 eV wide. Within that stretch it comes nearest at 2.44 eV, where ε is 4.3 + 11i across c and −4.7 + 4.7i along c."]}, "run_times": {"this_property": ["r²SCAN single point with independent-particle optics (10 atoms, 294 k-points, 147-point k-mesh for the optics, 168 bands, k·p interpolation between the k-points): 2.6 min on 4 vCPUs (Intel Xeon)."]}}